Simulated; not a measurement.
{"formula": "Sc5Ga5Al2", "space_group": "C2/m", "property": "electric field gradients and quadrupole couplings", "method": {"name": "r²SCAN", "program": "dft", "known_error": "In our tests on 74 crystals, 83 quadrupole couplings of various elements lay typically 10% from the measured ones, and within 25% four times in five, though small ones can be far off."}, "notes": ["The gradients are for atoms at rest. Vzz is the tensor's principal value of largest size. A coupling is the size of eQVzz/h, for the isotope's tabulated quadrupole moment Q (Stone, IAEA, INDC(NDS)-0833, 2021). A site's number counts its element's sites in the structure's order."], "caution": "Some of these results are doubtful; see the notes after them.", "structure": {"cell": {"a": 14.359, "b": 4.302, "c": 9.149, "beta": 127.96}, "sites": [["Sc", "2a", 0, 0, 0], ["Sc", "4i", 0.1029, 0, 0.4194], ["Sc", "4i", 0.1767, 0, 0.8285], ["Ga", "2d", 0, 0.5, 0.5], ["Ga", "4i", 0.2638, 0, 0.319], ["Ga", "4i", 0.4387, 0, 0.1434], ["Al", "4i", 0.3484, 0, 0.7443]], "relaxed_in": "r²SCAN", "starting_structure": "a calculated one from the Alexandria database"}, "values": {"sites": {"Sc1": {"Vzz_1e21_V_per_m2": -3.28, "asymmetry": 0.79, "isotope": "45Sc", "quadrupole_coupling_size_MHz": 17.4, "highest_NQR_line_MHz": 3.49}, "Sc2": {"Vzz_1e21_V_per_m2": -1.77, "asymmetry": 0.02, "isotope": "45Sc", "quadrupole_coupling_size_MHz": 9.41, "highest_NQR_line_MHz": 2.02}, "Sc3": {"Vzz_1e21_V_per_m2": 2.13, "asymmetry": 0.89, "isotope": "45Sc", "quadrupole_coupling_size_MHz": 11.3, "highest_NQR_line_MHz": 2.22}, "Ga1": {"Vzz_1e21_V_per_m2": -8.05, "asymmetry": 0.49, "isotope": "69Ga", "quadrupole_coupling_size_MHz": 33.3, "highest_NQR_line_MHz": 17.3}, "Ga2": {"Vzz_1e21_V_per_m2": 4.54, "asymmetry": 0.75, "isotope": "69Ga", "quadrupole_coupling_size_MHz": 18.8, "highest_NQR_line_MHz": 10.2}, "Ga3": {"Vzz_1e21_V_per_m2": -6.47, "asymmetry": 0.99, "isotope": "69Ga", "quadrupole_coupling_size_MHz": 26.7, "highest_NQR_line_MHz": 15.4}, "Al": {"Vzz_1e21_V_per_m2": 2.35, "asymmetry": 0.11, "Vzz_axis": "at 89° to its shortest bond (to Ga)", "isotope": "27Al", "quadrupole_coupling_size_MHz": 8.32, "highest_NQR_line_MHz": 2.49}}}, "ground_state": {"method": "r²SCAN", "program": "dft", "energy_above_hull_meV_per_atom": 73, "magnetic_order": "none"}, "notes_on_the_results": {"notes": ["By Löwdin's projections, Al's p orbital along the axis of Vzz holds 0.71 electrons, and the two across it 0.79 each on average. These counts move charge from anions to cations, so they compare only between sites with like neighbours, and to about 0.03 electron. In our tests an imbalance of under 0.2 electron followed the gradient poorly.", "At Sc1, Sc2, Sc3, Ga1, Ga2 and Ga3, a coarser mesh of k-points may change the gradient by up to a quarter, or by 0.04 × 10²¹ V/m² where it is small.", "Where the asymmetry is near 1, Vzz's sign and axis say little."]}, "run_times": {"this_property": ["r²SCAN single point with electric field gradients, 2 runs (12 atoms): 11 s (432 k-points) and 23 s (882 k-points) on 16 vCPUs (AMD EPYC).", "r²SCAN single point (12 atoms, 432 k-points): 18 s on 16 vCPUs (Intel Xeon).", "Together these used 14 vCPU-minutes."]}}